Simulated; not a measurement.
{"formula": "V3CrAl", "space_group": "C2/m", "property": "relaxed structure and formation energy", "method": {"name": "r²SCAN", "program": "dft", "known_error": "On magnetic metals in our tests, it missed measured formation enthalpies by 0.08 eV per atom and volumes by 2% on average. Its competing phases and elements may have used any of our builds. Put on one zero, their energies agreed within 0.13 meV per atom in nine of ten, but about one magnetic run in fifty ended in another state."}, "notes": ["A learned potential took the relaxation's first steps, and DFT finished it. No distortion of lower symmetry was looked for, except any that an order of spins or orbitals brings, so the crystal may be unstable against one.", "The hull is built from a list of measured and predicted phases of these elements, in the same method. Most of those were relaxed by a learned potential and then loosely by DFT, which in a few left the potential's cell as it was.", "In our tests the cohesive energies of 22 transition metals missed by 0.4 eV per atom on average, and a compound carries its elements' errors in proportion.", "The states at the Fermi level are averaged over about 0.1 eV.", "A label such as V1 counts that element's sites, in the structure's order.", "The formation energy is relative to bcc V, antiferromagnetic bcc Cr and fcc Al.", "Our list of phases has no other structure of this formula, so none was compared.", "r²SCAN puts the magnetic metals Cr, Fe and Co too low in energy beside many of their compounds, so one that has been made can seem unstable, most of all where that element is among its competing phases. In our tests, the formation energies of CoSb, Co₂P, Zr₂Co, HfCo₂, FeGe, FeSi and Cr₃Si lay about 0.1 to 0.2 eV per atom above measured ones, but those of Pt's alloys with Cr or Fe (CrPt₃, FePt, FePt₃ and Fe₃Pt) lay about as far below.", "r²SCAN can give a metal moments that are too large, or that the real one lacks, and can choose the wrong order."], "structure": {"cell": {"a": 9.441, "b": 3.06, "c": 9.497, "beta": 88.98}, "sites": [["V", "4i", 0.0416, 0, 0.3538], ["V", "4i", 0.1476, 0, 0.0434], ["V", "4i", 0.3559, 0, 0.4614], ["Cr", "4i", 0.4671, 0, 0.1478], ["Al", "4i", 0.2432, 0, 0.7502]], "relaxed_in": "r²SCAN", "before_relaxation": {"source": "a calculated one from the Alexandria database", "space_group": "C2/m", "cell": {"a": 9.585, "b": 3.005, "c": 9.329, "beta": 90.63}, "sites": [["V", "4i", 0.0311, 0, 0.3426], ["V", "4i", 0.1435, 0, 0.0308], ["V", "4i", 0.35, 0, 0.4628], ["Cr", "4i", 0.4537, 0, 0.148], ["Al", "4i", 0.2535, 0, 0.7529]]}}, "values": {"formation_energy_eV_per_atom": -0.093, "energy_above_hull_meV_per_atom": 130, "cohesive_energy_eV_per_atom": 4.31, "band_gap_eV": 0.0, "states_at_fermi_level_per_eV_per_atom": 1.0, "unenhanced_sommerfeld_coefficient_mJ_per_K2_per_mol_of_atoms": 2.37, "density_g_per_cm3": 5.61, "volume_Å3_per_atom": 13.72, "magnetic_order": "antiferromagnetic", "kind_of_order_is_decided_in_this_method": true, "net_moment_μB_per_formula_unit": 0.0, "dimensions_of_bonding": 3, "is_polar": false, "nearest_neighbours_Å": {"V–Cr": 2.48, "V–V": 2.53, "Cr–Al": 2.67}, "neighbours": {"V1": "9 V (4 at 2.53 and 5 at 2.87 to 3.16 Å), 2 Cr at 2.59 Å and 3 Al (2 at 2.72 and 1 at 2.88 Å)", "V2": "5 Cr (2 at 2.48, 2 at 2.62 and 1 at 3.19 Å), 6 V (2 at 2.59 and 4 at 2.92 to 3.10 Å) and 3 Al (2 at 2.71 and 1 at 2.91 Å)", "V3": "10 V at 2.53 to 3.16 Å, 3 Al (2 at 2.71 and 1 at 2.92 Å) and 1 Cr at 3.14 Å", "Cr": "8 V (6 at 2.48 to 2.62 and 2 at 3.14 to 3.19 Å), 3 Al (2 at 2.67 and 1 at 2.92 Å) and 3 Cr (1 at 2.86 and 2 at 3.06 Å)", "Al": "3 Cr (2 at 2.67 and 1 at 2.92 Å), 9 V at 2.71 to 2.92 Å and 2 Al at 3.06 Å"}, "lowest_mixture_of_other_formulas": [{"formula": "V3Al", "space_group": "Fm-3m", "share_of_atoms": 0.8, "formation_energy_eV_per_atom": -0.278, "structure_is_from": "our own calculations"}, {"formula": "Cr", "share_of_atoms": 0.2}], "energy_above_that_mixture_meV_per_atom": 130}, "run_times": {"relaxation_and_ground_state": ["The learned potential PET-OMat, first guess at the structure, which DFT may not use (10 atoms): 9 s on 4 vCPUs (AMD EPYC).", "r²SCAN single point (10 atoms, 80 k-points, spin-polarised): 56 s on 4 vCPUs (AMD EPYC).", "r²SCAN single point (10 atoms, 225 k-points, spin-polarised, light settings): 3.0 min on 16 vCPUs (AMD EPYC).", "r²SCAN relaxation, 3 runs (spin-polarised): from 27 s (20 atoms, 180 k-points, 7 steps) to 72 s (10 atoms, 288 k-points, 10 steps) on 16 vCPUs (AMD EPYC), summing to 2.2 min.", "r²SCAN single point (10 atoms, 240 k-points, light settings): 12 s on 4 vCPUs (AMD EPYC).", "r²SCAN single point, 71 runs (spin-polarised): from 9 s (20 atoms, 120 k-points, light settings) to 43 s (20 atoms, 320 k-points) on 16 vCPUs, summing to 20 min.", "r²SCAN single point with band energies (20 atoms, 320 k-points, bands at 214 k-points, spin-polarised): 77 s on 16 vCPUs (AMD EPYC).", "Together these used 7.3 vCPU-hours."]}}